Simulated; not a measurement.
{"formula": "NaMn(CO3)2", "space_group": "P-1", "property": "magnetic ground state among collinear orders", "method": {"name": "r²SCAN+U (U = 1.7 eV on Mn)", "program": "dft", "known_error": "On oxides and halides with a U in our tests, it told rightly whether a magnet has a net moment or is an antiferromagnet in 158 of 184, missed measured ordered moments by 0.3 μB on average, and gave an order to 10 of 11 that really have none. Its competing phases and elements may have used any of our builds. Put on one zero, their energies agreed within 0.13 meV per atom in nine of ten, but about one magnetic run in fifty ended in another state."}, "notes": ["The moments are spins alone, and a site's is that within a sphere whose radius is about 0.4 of its atom's shortest bond.", "A label such as O3 counts that element's sites, in the structure's order.", "In our tests on oxides, the gap in r²SCAN with a U missed measured ones by 0.5 eV on average, and was about as often too wide as too narrow.", "With a U, an order of the d orbitals can distort a crystal far more than it really does."], "caution": "Some of these results are doubtful; see the notes after them.", "values": {"magnetic_order": "antiferromagnetic", "kind_of_order_is_decided_in_this_method": true, "net_moment_μB_per_formula_unit": 0.0, "site_moments_μB": {"Mn": [3.43, -3.43], "O3": [0.03, -0.03]}, "list_of_orders": [{"order": "the ground state's order (spins opposed in none of the Mn–Mn pairs at 4.63 Å, all at 4.78 Å and all at 5.91 Å)", "energy_meV_per_magnetic_atom": -8.2}, {"order": "spins opposed in none of the Mn–Mn pairs at 4.63 Å, all at 4.78 Å and none at 5.91 Å", "energy_meV_per_magnetic_atom": -8.1}, {"order": "parallel spins", "energy_meV_per_magnetic_atom": 0}, {"order": "spins opposed in none of the Mn–Mn pairs at 4.63 Å, none at 4.78 Å and all at 5.91 Å", "energy_meV_per_magnetic_atom": 0.0}, {"order": "spins opposed in all of the Mn–Mn pairs at 4.63 Å, none at 4.78 Å and none at 5.91 Å", "energy_meV_per_magnetic_atom": 0.4}]}, "structure": {"cell": {"a": 4.626, "b": 4.785, "c": 5.907, "alpha": 91.29, "beta": 111.52, "gamma": 118.04}, "sites": [["Na", "1a", 0, 0, 0], ["Mn", "1g", 0, 0.5, 0.5], ["C", "2i", 0.4832, 0.2517, 0.7162], ["O", "2i", 0.2229, 0.2888, 0.7173], ["O", "2i", 0.2378, 0.4969, 0.2889], ["O", "2i", 0.4672, 0.9837, 0.7324]], "relaxed_in": "r²SCAN+U (U = 1.7 eV on Mn)", "starting_structure": "a calculated one from the Alexandria database"}, "ground_state": {"method": "r²SCAN+U", "program": "dft", "energy_above_hull_meV_per_atom": 0}, "notes_on_the_results": {"notes": ["By their coarse meshes of k-points, the list's energies can be several meV off.", "The crystal's relaxation began in space group R-3 with 10 atoms in the primitive cell, and didn't keep that symmetry.", "Spins are parallel out to 4.63 Å, and opposed in all of the Mn–Mn pairs at 4.78 Å and in all at 4.85 Å. The spins form alternating (0 1 −1) layers, 3.7 Å apart.", "This is the lowest state found from eight collinear starts. The list's distances and energies, per Mn, are from rougher runs with fewer k-points, on the structure relaxed from parallel spins. With the full k-points, and relaxed only where that promised a gain, this state lies 8.2 meV per Mn below parallel spins. Relaxing this order promised next to no gain, so its structure is the one to which the parallel start relaxed. The list leaves out further states, from +0.4 up.", "The electrons with a U may settle in several states, and this is the lowest that a search found in this cell. The orbitals with a U have less symmetry than the starting structure, and the atoms were free to follow. A run that starts from free atoms' orbitals, with high parallel spins, ends instead in a metal. That lies 9 meV per atom above the lowest state that a search of the orbitals finds, with both on a starting guess that a learned potential had relaxed and DFT hadn't."]}}